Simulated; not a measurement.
{"title": "A matched pair for the selective deposition of Mo: MoF₆, with SiMe₂(NMe₂)₂ as the inhibitor, on Mo(110) and on Si₃N₄", "precursor": "MoF₆ [molybdenum hexafluoride]", "inhibitor": "SiMe₂(NMe₂)₂ [bis(dimethylamino)dimethylsilane]", "co-reactant": "H₂ [hydrogen]", "series": ["Selective deposition: each precursor, after SiMe₂(NMe₂)₂ [bis(dimethylamino)dimethylsilane], on two surfaces. The first is bare Mo(110), and the second is amorphous Si₃N₄ with 4.3 NH₂ and 4.3 NH per nm²", "Selective deposition: MoF₆ [molybdenum hexafluoride], after each inhibitor, on two surfaces. The first is bare Mo(110), and the second is amorphous Si₃N₄ with 4.3 NH₂ and 4.3 NH per nm²"], "method": "Plane-wave PAW DFT, on periodic slabs. Learned potentials quenched any glass and proposed the poses and paths, and r²SCAN+rVV10 refined the lowest, so it gives the structures, bond lengths and charges. The other functionals' energies are single points on those structures, with hybrids only where the slab has a gap. A lower pose or path may exist, and only a few sorts of first reaction were searched. On a layer those were up to three sorts at what is left of the surface, and one attack on the inhibitor.", "known_errors": "Such calculations failed our test of whether they predict a measured selectivity. A kinetic rule, which we fixed beforehand, turned their energies into a call of growth on one surface, on the other, or with no selectivity. It was right for 22 of 50 published cases (44%), where always saying “no selectivity” is right for 25. Of the 25 selective cases it got 6 and had 3 backwards, and it called 9 of the other 25 selective. Where all the functionals agreed it was right for 19 of 38. On 24 further cases it got 11, as does that same guess. This tests the slabs, the energies and that rule together, and says nothing of any one energy's accuracy. The simpler comparisons of rates that are given here weren't tested themselves, and neither they nor the methods' agreement should be read as a forecast of whether or where a film grows. Each surface is one small, ideal patch, which is taken to stay as it is. A rate is that of the most reactive site that was found, however scarce, so a face with few such sites can seem as reactive as one with many. Steps, grain boundaries, dirt, later reactions, the precursor's decomposition in the gas and the growth of nuclei are left out, so a ratio of first steps' rates isn't a film's selectivity. This method's transition states missed our check against measurements: r²SCAN+rVV10 put 18 of 19, mostly of small molecules on silicon and metals, lower against the gas than experiments do, and was off by 0.38 eV on average (76% of their mean size, or 3.7 decades in a rate at 250 °C), and rev-vdW-DF2 by 0.30 eV (59%). A second check judged r²SCAN+rVV10's mean errors by pass marks that we fixed beforehand. Its measurements are mostly of small molecules, and its desorptions mostly of weakly bound ones, near 200 K. The 55 free-energy barriers to desorption from metals were 22% off, mostly too high, which passes, but is no better than guessing one value for all (rev-vdW-DF2 was 30% off, mostly too low, and misses). Without Au and Ag r²SCAN+rVV10's error is 32%, which would miss. The 31 on bare oxides and graphite were 18% off, which passes (rev-vdW-DF2 was 29% off, and misses). The 20 prefactors of desorption were 1.5 decades off, mostly too high, which only just passes, but is no better than guessing one value for all. The 16 free-energy barriers to a first reaction on metals were 26% off, mostly too low, which misses (rev-vdW-DF2 was 26% off, mostly too low, and misses). The 14 free-energy barriers to a layer's decomposition on metals were 51% off, mostly too high, which misses, and is no better than guessing one value for all (rev-vdW-DF2 was 50% off, and misses). The worst was four times too high, in a perfect layer that left its fragments no free site, and 3 more layers gave no value. The 10 chances that a precursor reacts at a collision were 4.2 decades off, too high in 8, which misses, and is no better than guessing one value for all (rev-vdW-DF2 was 4.0 decades off, too high in 8, and misses). About half of those references are our estimates from the dose that saturates a face, whereas the calculation is for its best site. The 12 chances that H₂ or CH₄ reacts at a collision with a metal were 1.6 decades off, too high in 12, which passes (rev-vdW-DF2 was 1.0 decades off, too high in 10, and passes). The 43 full layers' densities were 27% off, which misses. On metals the outcome was right for 42 of 43 molecules that react on heating, and 18 of 27 that leave whole, which misses. Another 5 of its slowest cases hadn't ended. No rate was checked for a precursor of Mo, Ru or Hf, on a native oxide, or for any precursor on a layer. The Si₃N₄ slab isn't in its lowest form. The values here count from the slab as it was prepared, unless they say otherwise.", "definitions": "Energies are electronic ones, in eV, with no zero-point term. A binding energy, a top and a reaction energy count from the surface and the molecule apart, and are negative where they lie lower. A reaction's top is its highest saddle, or what stands in for one, and its products may lie higher still. Its barrier is that top above the whole molecule's bound state, as it's given. No barrier was searched between that state and the gas or a path's start, so the desorption barrier is taken as the binding's size. A reaction's values are those of the site where its path was followed, and its product may lie lower at another. A table of the fastest reaction's rates takes each method's own fastest at each temperature. But on a layer each reaction's way in from the gas was followed too, and gives the top where it's the harder step. A layer's loss counts from the intact layer, with any co-reactant apart. It's that of one of the better-held molecules, so a weaker one may go sooner, and the last ones later. A method that has no value for it is given r²SCAN+rVV10's in the fates. Those and the uptakes are a freshly dosed layer's, before any co-reactant. A star marks what is bound to the surface, and ·H a molecule or ligand that has taken up a hydrogen.", "rates": {"about": "Rates are by transition-state theory, from each named method's energies on r²SCAN+rVV10's structures, with a value for each temperature. The spread is the range of the methods' logarithms. rev-vdW-DF2 and optB88-vdW are close kin, so their agreement shows little. Gases are ideal, with their translation, rigid rotation, symmetry number and spin. Calculated vibrations are r²SCAN+rVV10's harmonic ones, of the whole molecule and of the surface's light atoms that it engages. A small imaginary one counts as real, and any under 50 cm⁻¹ is raised to that. Vibrations from the clean face are r²SCAN+rVV10's harmonic ones for the same sort of state without the inhibitor, so they leave out any entropy that crowding takes. Estimated vibrations come from a rule of ours, which turns a gas's rigid motions into soft vibrations and is fitted to calculated ones, so their prefactors are only typical ones. On 919 calculated states, most of them outside that fit, it misses the free energy's thermal part by 12% on average (about 13-fold in a rate at 280 °C), and by far more with bulky ligands, so it's shifted to match a like calculated state where there is one. Every site is taken to cover 0.2 nm², to match the calculated one, to ignore its neighbours and to trap each molecule that strikes it while it's empty. Desorption follows from that by detailed balance. “At once” marks a constant over kT/h, about 10¹³ s⁻¹, where this theory fails and no spread is given. A reaction's rate is how fast an unreacted site is converted for good, if that were its only reaction. A product can fall back until its by-product leaves, or until a further step uses it up, which is assumed to take a second. Only the time that a site spends unreacted is counted, so a rate can exceed that step's. A reaction with no barrier, whose product lies below the bound molecule, is taken straight from the gas, with no wait as that molecule, so its rate is an upper limit. A layer's group that leaves as a molecule counts as lost only once it's in the gas. An H atom that splits off an arriving molecule on a metal is assumed not to return. The rate includes the wait for a molecule, so it can't exceed the collisions, and methods that all reach that limit may still differ on the barrier. Tunnelling, other conformers and a weakly bound molecule's free gliding are left out, so the spread isn't the whole error. These are single steps on an ideal face, and not rates of growth.", "celsius": [250, 400, 550], "pressures_Pa": {"precursor": 10, "inhibitor": 100, "co-reactant": 100}}, "surfaces": {"Mo(110)": {"is": "bare Mo(110)", "work_function_eV": {"r²SCAN+rVV10": 4.74}}, "Si₃N₄": {"is": "amorphous Si₃N₄ with 4.3 NH₂ and 4.3 NH per nm²", "note": "This is one patch of 1.2 nm² of one glass, whose sites differ from each other and from other patches'. Its top has tetrahedra that share an edge, which may be unusually reactive.", "slab's_band_edges_from_the_vacuum_eV": {"r²SCAN+rVV10": {"highest_filled": -4.53, "lowest_empty": -0.76}, "HSE06-D3(BJ)": {"highest_filled": -5.15, "lowest_empty": -0.75}}}}, "precursor_on_the_clean_surfaces": {"Mo(110)": {"cell": "1.12 nm², 64 atoms before the gas, 3×3 k-points and 570 eV", "whole_molecule": {"held_by": "4 bonds between its F and the face's Mo and 2 bonds between its Mo and the face's Mo", "shortest_distances_Å": {"its F to the face's Mo": 2.07, "its Mo to the face's Mo": 3.21}, "its_most_stretched_bond": "Mo–F, by 13%", "bader_charge_of_the_bound_molecule_e": -1.64, "binding_energy_eV": {"r²SCAN+rVV10": -3.39, "rev-vdW-DF2": -2.59, "optB88-vdW": -2.79, "spread": "0.80 eV (24%)"}, "vibrations": "calculated", "desorption": {"log10_prefactor_per_second_at_400_C": 15.7, "log10_rate_constant_per_second": {"r²SCAN+rVV10": [-15.9, -8.8, -4.3], "rev-vdW-DF2": [-8.1, -2.8, 0.6], "optB88-vdW": [-10.0, -4.3, -0.7], "spread": [7.8, 6.0, 4.9]}}}, "fastest_reaction_by_r²SCAN+rVV10_at_400_C": {"equation": "MoF₆ → MoF₄* + F* + F*", "doubts": ["Some of these results are doubtful; see the notes after them."], "sort": "a reaction in which its Mo–F bond parts", "bader_charge_of_the_gas's_atoms_at_its_end_e": -3.02, "reaction_energy_eV": {"r²SCAN+rVV10": -6.16, "rev-vdW-DF2": -5.26, "optB88-vdW": -5.4, "spread": "0.90 eV (15%)"}, "vibrations": "calculated", "notes_on_the_results": {"doubts": ["No barrier was found on the path to its product, so its rate is an upper limit.", "Its reaction energy is that of a lower form of the product, to which no way was calculated."]}}, "other_reactions": [{"equation": "MoF₆ → MoF₄* + F* + F*, in which further bonds part too", "doubts": ["Some of these results are doubtful; see the notes after them."], "r²SCAN+rVV10": {"reaction_energy_eV": -6.08}, "notes_on_the_results": {"doubts": ["Bonds other than its own changed too, and the energies include that.", "Its reaction energy is that of a lower form of the product, to which no way was calculated."]}}]}, "Si₃N₄": {"cell": "1.16 nm², 105 atoms before the gas, 1×1 k-points and 570 eV", "whole_molecule": {"held_by": "1 bond between its Mo and the face's N and 4 hydrogen bonds between its F and the face's H", "shortest_distances_Å": {"its Mo to the face's N": 2.32, "its F to the face's H": 2.12}, "bader_charge_of_the_bound_molecule_e": -0.38, "binding_energy_eV": {"r²SCAN+rVV10": -1.23, "rev-vdW-DF2": -0.95, "optB88-vdW": -1.14, "HSE06-D3(BJ)": -1.15, "spread": "0.28 eV (23%)"}, "vibrations": "calculated", "desorption": {"log10_prefactor_per_second_at_400_C": 17.3, "log10_rate_constant_per_second": {"r²SCAN+rVV10": [7.0, 9.3, 10.8], "rev-vdW-DF2": [9.7, 11.4, 12.5], "optB88-vdW": [7.9, 10.0, 11.3], "HSE06-D3(BJ)": [7.8, 9.9, 11.3], "spread": [2.7, 2.1, 1.7]}}}, "fastest_reaction_by_r²SCAN+rVV10_at_400_C": {"equation": "N–H* + MoF₆ → N–MoF₅* + HF", "doubts": ["Some of these results are doubtful; see the notes after them."], "sort": "exchange of its F with the face's N–H", "lengths_at_its_top_Å": {"N–H, parting": 1.43, "Mo–F, parting": 1.9, "Mo–N, forming": 2.2}, "barrier_eV": {"r²SCAN+rVV10": 0.59, "rev-vdW-DF2": 0.58, "optB88-vdW": 0.62, "HSE06-D3(BJ)": 0.6, "spread": "0.04 eV (7%)"}, "reaction_energy_with_the_by_product_in_the_gas_eV": {"r²SCAN+rVV10": -0.37, "rev-vdW-DF2": -0.33, "optB88-vdW": -0.47, "HSE06-D3(BJ)": -0.64, "spread": "0.31 eV (84%)"}, "desorption_barrier_of_the_by_product_eV": {"r²SCAN+rVV10": 0.44, "rev-vdW-DF2": 0.39, "optB88-vdW": 0.44, "HSE06-D3(BJ)": 0.35, "spread": "0.09 eV (20%)"}, "vibrations": "calculated", "log10_prefactor_per_second_at_400_C": 12.1, "notes_on_the_results": {"doubts": ["Another proposed path, which might be lower, came to nothing in DFT."]}}, "other_reactions": [{"equation": "MoF₆ → MoF₅* + F*, opening one of the face's Si–N bonds", "r²SCAN+rVV10": {"reaction_energy_eV": -1.85}, "notes_on_the_results": {"doubts": ["At 400 °C its product mostly falls back."]}}]}}, "inhibitor_on_the_clean_surfaces": {"Mo(110)": {"cell": "1.12 nm², 64 atoms before the gas, 3×3 k-points and 510 eV", "doubts": ["Some of these results are doubtful; see the notes after them."], "whole_molecule": {"held_by": "2 bonds between its N and the face's Mo, 2 bonds between its Si and the face's Mo and 2 bonds between its C and the face's Mo", "shortest_distances_Å": {"its N to the face's Mo": 2.25, "its Si to the face's Mo": 2.76, "its C to the face's Mo": 2.63}, "its_most_stretched_bond": "Si–N, by 16%", "bader_charge_of_the_bound_molecule_e": -0.75, "binding_energy_eV": {"r²SCAN+rVV10": -1.84, "rev-vdW-DF2": -1.55, "optB88-vdW": -1.46, "spread": "0.38 eV (21%)"}, "vibrations": "calculated", "desorption": {"log10_prefactor_per_second_at_400_C": 21.1, "log10_rate_constant_per_second": {"r²SCAN+rVV10": [3.5, 7.4, 9.9], "rev-vdW-DF2": [6.2, 9.6, 11.7], "optB88-vdW": [7.1, 10.3, 12.2], "spread": [3.6, 2.9, 2.3]}}}, "fastest_reaction_by_r²SCAN+rVV10_at_400_C": {"equation": "SiMe₂(NMe₂)₂ → C₆H₁₇N₂Si* + H*, by C–H scission", "doubts": ["Some of these results are doubtful; see the notes after them."], "sort": "scission of one of its C–H bonds", "lengths_at_its_top_Å": {"C–H, parting": 1.44}, "bader_charge_of_the_gas's_atoms_at_its_end_e": -1.15, "barrier_eV": {"r²SCAN+rVV10": 0.31, "rev-vdW-DF2": 0.27, "optB88-vdW": 0.23, "spread": "0.08 eV (26%)"}, "top_eV": {"r²SCAN+rVV10": -1.53, "rev-vdW-DF2": -1.28, "optB88-vdW": -1.23, "spread": "0.30 eV (20%)"}, "reaction_energy_eV": {"r²SCAN+rVV10": -2.79, "rev-vdW-DF2": -2.43, "optB88-vdW": -2.37, "spread": "0.42 eV (15%)"}, "vibrations": "calculated and estimated", "log10_prefactor_per_second_at_400_C": 13.3, "notes_on_the_results": {"doubts": ["Its reaction energy is that of a lower form of the product, to which no way was calculated."]}}, "log10_rate_of_the_fastest_reaction_per_site_per_second": {"r²SCAN+rVV10": [5.3, 5.2, 5.2], "rev-vdW-DF2": [5.3, 5.2, 5.0], "optB88-vdW": [5.3, 5.2, 4.8], "spread": [0.0, 0.0, 0.4]}, "other_reactions": [{"equation": "SiMe₂(NMe₂)₂ → SiMe₂(NMe₂)* + NMe₂*", "doubts": ["Some of these results are doubtful; see the notes after them."], "r²SCAN+rVV10": {"top_eV": -1.74, "reaction_energy_eV": -2.49}, "notes_on_the_results": {"doubts": ["At 400 °C its product mostly falls back.", "On its path the molecule comes near its periodic image, so the values include that contact."]}}], "notes_on_the_results": {"doubts": ["The bound molecule comes within 3.0 Å of its periodic image, so its energy includes that contact."]}}, "Si₃N₄": {"cell": "1.16 nm², 105 atoms before the gas, 1×1 k-points and 510 eV", "whole_molecule": {"held_by": "1 hydrogen bond between its N and the face's H", "shortest_distances_Å": {"its N to the face's H": 2.31}, "bader_charge_of_the_bound_molecule_e": 0.0, "binding_energy_eV": {"r²SCAN+rVV10": -0.75, "rev-vdW-DF2": -0.66, "optB88-vdW": -0.92, "HSE06-D3(BJ)": -0.81, "ωB97M-V": -0.87, "spread": "0.26 eV (35%)"}, "vibrations": "calculated", "desorption": {"log10_rate_constant_per_second": {"r²SCAN+rVV10": [12.0, "at once", "at once"], "rev-vdW-DF2": [12.9, "at once", "at once"], "optB88-vdW": [10.4, 12.1, 13.2], "HSE06-D3(BJ)": [11.5, 12.9, "at once"], "ωB97M-V": [11.0, 12.5, "at once"], "spread": [2.5, null, null]}}}, "fastest_reaction_by_r²SCAN+rVV10_at_400_C": {"equation": "N–H* + SiMe₂(NMe₂)₂ → N–SiMe₂(NMe₂)* + HNMe₂", "sort": "exchange of its NMe₂ with the face's N–H", "lengths_at_its_top_Å": {"N–H, parting": 1.69, "H–N, forming": 1.07, "Si–N, forming": 2.45}, "barrier_eV": {"r²SCAN+rVV10": 1.43, "rev-vdW-DF2": 1.38, "optB88-vdW": 1.43, "HSE06-D3(BJ)": 1.43, "ωB97M-V": 1.49, "spread": "0.11 eV (8%)"}, "top_eV": {"r²SCAN+rVV10": 0.68, "rev-vdW-DF2": 0.72, "optB88-vdW": 0.5, "HSE06-D3(BJ)": 0.61, "ωB97M-V": 0.62, "spread": "0.22 eV (32%)"}, "reaction_energy_with_the_by_product_in_the_gas_eV": {"r²SCAN+rVV10": -0.47, "rev-vdW-DF2": -0.41, "optB88-vdW": -0.56, "HSE06-D3(BJ)": -0.62, "ωB97M-V": -0.55, "spread": "0.21 eV (45%)"}, "desorption_barrier_of_the_by_product_eV": {"r²SCAN+rVV10": 0.43, "rev-vdW-DF2": 0.41, "optB88-vdW": 0.52, "HSE06-D3(BJ)": 0.48, "ωB97M-V": 0.45, "spread": "0.11 eV (26%)"}, "vibrations": "calculated", "log10_prefactor_per_second_at_400_C": 11.3}, "log10_rate_of_the_fastest_reaction_per_site_per_second": {"r²SCAN+rVV10": [-9.2, -7.5, -6.4], "rev-vdW-DF2": [-9.6, -7.8, -6.7], "optB88-vdW": [-7.5, -6.2, -5.4], "HSE06-D3(BJ)": [-8.6, -7.0, -6.0], "ωB97M-V": [-8.7, -7.1, -6.1], "spread": [2.1, 1.6, 1.3]}}}, "inhibitor_layers": {"Mo(110)": {"form": "a layer of SiC₆H₁₇N₂ from SiMe₂(NMe₂)₂, held by C–Mo and N–Mo bonds (SiMe₂(NMe₂)₂ → SiC₆H₁₇N₂* + ½ H₂)", "doubts": ["Some of these results are doubtful; see the notes after them."], "molecules_in_the_cell": 3, "molecules_per_nm2": 2.0, "height_Å": 5.6, "bonds_to_the_face": {"C–Mo": {"for_each_molecule": 2.3, "mean_Å": 2.39}, "N–Mo": {"for_each_molecule": 1.7, "mean_Å": 2.5}}, "share_of_the_face_hidden_from_above": 0.94, "widest_opening_from_above_Å": 1.3, "widest_opening_with_one_missing_Å": 5.2, "energy_of_adding_the_first_eV": {"r²SCAN+rVV10": -2.08, "rev-vdW-DF2": -1.85, "optB88-vdW": -1.8, "spread": "0.28 eV (13%)"}, "loss_by_heat": {"equation": "C₆H₁₇N₂Si* → CH₂* + C₅H₁₅N₂Si*", "doubts": ["Only the scission of one of each molecule's Si–C bonds was searched. Its other bonds may part far sooner.", "Some of these results are doubtful; see the notes after them."], "top_eV": {"r²SCAN+rVV10": 0.24, "rev-vdW-DF2": 0.2, "optB88-vdW": 0.29, "spread": "0.09 eV (37%)"}, "reaction_energy_eV": {"r²SCAN+rVV10": -0.36, "rev-vdW-DF2": -0.3, "optB88-vdW": -0.18, "spread": "0.18 eV (50%)"}, "vibrations": "calculated and estimated", "log10_rate_of_crossing_its_top_per_molecule_per_second": {"r²SCAN+rVV10": [10.7, 11.2, 11.5], "rev-vdW-DF2": [11.1, 11.5, 11.7], "optB88-vdW": [10.3, 10.9, 11.2], "spread": [0.8, 0.6, 0.5]}, "notes_on_the_results": {"doubts": ["By r²SCAN+rVV10 at 400 °C its product mostly falls back, so its rate of crossing is an upper limit on its decomposing by this path.", "In C₆H₁₇N₂Si* → CH₂* + C₅H₁₅N₂Si* nothing was followed to the gas. Its products lie where the path ended, which may be far above their lowest places. So the molecule may decompose nearly as fast as it crosses that top."]}}, "notes_on_the_results": {"doubts": ["The program warned of the cell with 4 molecules (density in vacuum)."]}}, "Si₃N₄": {"no_layer": "No layer was built, since by r²SCAN+rVV10 the whole molecule leaves within a second even at 100 °C, and no reaction that was found would leave a lasting product within an hour at 1 kPa and up to 400 °C."}}, "precursor_on_a_full_layer": {"Mo(110)": {"note": "These take the layer as given, though r²SCAN+rVV10 doesn't show it to stay at 250 or 400 or 550 °C.", "cell": "1.54 nm², with 166 atoms in the slab and its layer, 2×2 k-points and a cutoff of 570 eV", "doubts": ["Some of these results are doubtful; see the notes after them."], "not_searched": ["No further reaction was searched, since in the learned potential the precursor reacts freely with the face itself."], "whole_molecule": {"held_by": "the charge that it has traded with the surface, with no bond or hydrogen bond, going by distances", "shortest_distances_Å": {"its F to an inhibitor's H": 2.13}, "height_of_its_Mo_above_the_undisturbed_layer's_highest_heavy_atom_Å": 0.8, "bader_charge_of_the_bound_molecule_e": -1.09, "binding_energy_eV": {"r²SCAN+rVV10": -2.65, "rev-vdW-DF2": -2.18, "optB88-vdW": -2.44, "spread": "0.47 eV (18%)"}, "vibrations": "estimated", "desorption": {"log10_prefactor_per_second_at_400_C": 15.3, "log10_rate_constant_per_second": {"r²SCAN+rVV10": [-8.8, -3.4, 0.0], "rev-vdW-DF2": [-4.3, 0.1, 2.9], "optB88-vdW": [-6.8, -1.9, 1.3], "spread": [4.5, 3.5, 2.9]}}}, "fastest_reaction_by_r²SCAN+rVV10_at_400_C": {"equation": "MoF₆ → MoF₄* + F* + F*", "doubts": ["Some of these results are doubtful; see the notes after them."], "sort": "a reaction in which its Mo–F bond parts", "reaction_energy_eV": {"r²SCAN+rVV10": -4.5, "rev-vdW-DF2": -3.4, "optB88-vdW": -3.78, "spread": "1.10 eV (24%)"}, "vibrations": "from the clean face and estimated", "notes_on_the_results": {"doubts": ["No barrier was found on the path to its product, so its rate is an upper limit.", "That nothing hinders its way from the gas is the learned potential's finding alone.", "The search moved inhibitors by up to 4.3 Å across the face, and the energies include that. No barrier to those moves was calculated, so the layer may block more than this shows."]}}, "log10_rate_of_the_fastest_reaction_per_site_per_second": {"r²SCAN+rVV10": [4.2, 4.1, 4.1], "rev-vdW-DF2": [4.2, 4.1, 4.1], "optB88-vdW": [4.2, 4.1, 4.1], "spread": [0.0, 0.0, 0.0]}, "notes_on_the_results": {"doubts": ["The bound precursor is partly or wholly an ion, with no bond to the face or the layer. Such ions repel, so this binding holds only for about one to a cell, and doesn't show that they would fill the sites. No hybrid checked that transfer of charge, which semilocal functionals tend to overstate."]}}}, "precursor_on_a_layer_with_one_molecule_missing": {"Mo(110)": {"note": "These take the layer as given, though r²SCAN+rVV10 doesn't show it to stay at 250 or 400 or 550 °C.", "cell": "1.54 nm², with 140 atoms in the slab and its layer, 2×2 k-points and a cutoff of 570 eV", "not_searched": ["No further reaction was searched, since in the learned potential the precursor reacts freely with the face itself."], "whole_molecule": {"held_by": "bonding of its Mo to the face's Mo and bonding of its F to the face's Mo", "shortest_distances_Å": {"its F to the face's Mo": 2.17, "its Mo to the face's Mo": 2.42}, "height_of_its_Mo_above_the_undisturbed_layer's_highest_heavy_atom_Å": -2.7, "bader_charge_of_the_bound_molecule_e": -2.36, "binding_energy_eV": {"r²SCAN+rVV10": -5.05, "rev-vdW-DF2": -4.27, "optB88-vdW": -4.53, "spread": "0.78 eV (15%)"}, "vibrations": "estimated", "desorption": {"log10_prefactor_per_second_at_400_C": 16.2, "log10_rate_constant_per_second": {"r²SCAN+rVV10": [-31.4, -20.8, -14.1], "rev-vdW-DF2": [-23.9, -15.0, -9.3], "optB88-vdW": [-26.4, -16.9, -10.9], "spread": [7.5, 5.8, 4.8]}}}, "fastest_reaction_by_r²SCAN+rVV10_at_400_C": {"equation": "MoF₆ → MoF₄* + F* + F*", "doubts": ["Some of these results are doubtful; see the notes after them."], "sort": "a reaction in which its Mo–F bond parts", "reaction_energy_eV": {"r²SCAN+rVV10": -6.19, "rev-vdW-DF2": -5.25, "optB88-vdW": -5.48, "spread": "0.94 eV (15%)"}, "vibrations": "from the clean face and estimated", "notes_on_the_results": {"doubts": ["No barrier was found on the path to its product, so its rate is an upper limit.", "That nothing hinders its way from the gas is the learned potential's finding alone."]}}, "log10_rate_of_the_fastest_reaction_per_site_per_second": {"r²SCAN+rVV10": [4.2, 4.1, 4.1], "rev-vdW-DF2": [4.2, 4.1, 4.1], "optB88-vdW": [4.2, 4.1, 4.1], "spread": [0.0, 0.0, 0.0]}, "other_reactions": [{"equation": "MoF₆ → its products* (Mo–F parted)", "doubts": ["Some of these results are doubtful; see the notes after them."], "r²SCAN+rVV10": {"reaction_energy_eV": -6.11}, "notes_on_the_results": {"doubts": ["No barrier was found.", "That nothing hinders its way from the gas is the learned potential's finding alone."]}}]}}, "comparison": {"about": "These are calculated steps on ideal slabs, and no forecast of whether or where a film grows, even where the methods agree. A rule that we built on such steps called 22 of 50 published cases of selective deposition rightly (44%), where always saying “no selectivity” gets 25. What follows comes from the same states as the rates above. The precursor's uptake is how often an empty site gains it for at least a second. Where the bound molecule stays that long, every collision is assumed to count, less any that a calculated saddle before that state turns back. Otherwise it's the collisions times the chance of its likeliest reaction that leaves its central atom there. It has a range where a product can fall back or carry that atom off, or where the whole molecule, if it ignored its neighbours, would fill most sites but leaves within a second, as the further step that uses that state up takes a second or no time. Where r²SCAN+rVV10 has a by-product leave within that second, its calculated exit is the further step, and gives no range. By our own criterion the inhibitor stays where a lone molecule takes the layer's form within 100 s at 100 Pa, and then can't return to the gas within a second. A form that loses an H to a metal, or an acidic one to a bare metallic nitride's N or a metal's adsorbed O (whose hop to the metal is assumed), stays instead unless it's over 0.2 eV uphill in free energy, with that H adsorbed or gone as H₂ at 0.1 Pa, and always where we lack the H's energy. The layer is then taken to be complete, unless heat removes one of its molecules, or takes one over the top of a scission on a metal (other than a β hydrogen's), within a second, which may only thin it, and the precursor then has no rate. Nor has it where a form that wouldn't last crosses such a top, or loses one of two fragments other than H, sooner than it returns to the gas. Otherwise, where no form stays the surface is taken to be clean, though a few molecules may still break there, and where only another form does, whose layer wasn't calculated, the precursor has no rate. A layer is full by our own cut-off on what a further molecule gains, and a missing molecule's site is as it was before the inhibitor came. Further bonds, cross-links and reactions of a molecule's leftover ligands are left out, and only a few sorts of loss were searched. A form that has given off a by-product is assumed not to return, though on a hydroxylated oxide it might, by taking a neighbouring OH's proton.", "the_inhibitor's_fate": {"Mo(110)": {"note": "These leave out a possible way of decomposing, which wasn't searched.", "r²SCAN+rVV10": ["thins or decomposes", "thins or decomposes", "thins or decomposes"], "rev-vdW-DF2": ["thins or decomposes", "thins or decomposes", "thins or decomposes"], "optB88-vdW": ["thins or decomposes", "thins or decomposes", "thins or decomposes"]}, "Si₃N₄": {"r²SCAN+rVV10": ["reacts too slowly to stay", "reacts too slowly to stay", "reacts too slowly to stay"], "rev-vdW-DF2": ["reacts too slowly to stay", "reacts too slowly to stay", "reacts too slowly to stay"], "optB88-vdW": ["reacts too slowly to stay", "reacts too slowly to stay", "reacts too slowly to stay"], "HSE06-D3(BJ)": ["reacts too slowly to stay", "reacts too slowly to stay", "reacts too slowly to stay"], "ωB97M-V": ["reacts too slowly to stay", "reacts too slowly to stay", "reacts too slowly to stay"]}}, "log10_of_the_precursor's_uptake_on_Mo(110)_over_that_on_Si₃N₄": {"without the inhibitor": {"r²SCAN+rVV10": [0.2, 1.0, 1.7], "rev-vdW-DF2": [2.2, 2.9, 3.3], "optB88-vdW": [0.5, 1.8, "1.4 to 2.4"], "spread": [2.0, 1.9, 1.9]}}, "at_400_C": {"the inhibitor": "By r²SCAN+rVV10, on Mo(110) the inhibitor thins or decomposes, and on Si₃N₄ it reacts too slowly to stay. On Mo(110) heat breaks up a better-held molecule of the layer in very roughly 10^-11 s (C₆H₁₇N₂Si* → CH₂* + C₅H₁₅N₂Si*, -0.4 eV), though its fragments may rejoin. What that leaves can differ from the calculated gap.", "without the inhibitor": "By r²SCAN+rVV10, on Mo(110) the precursor binds by 3.4 eV and stays, and is assumed to be taken up at every collision, which is an upper limit, as any barrier on its way in is left out. On Si₃N₄ the precursor is taken up by reacting (N–H* + MoF₆ → N–MoF₅* + HF), at about 10^3 s⁻¹. Its calculated uptake is at least tenfold faster on Mo(110) by all 3 methods. It's over 1 s⁻¹ on both by all 3 methods."}}, "run_times": {"about": "Measured hours of all the calculations that this pair draws on, most of which other records share. A card is a GPU.", "programs": ["dft", "dft", "PET-MAD-S 1.6.0", "simple-dftd3 1.7"], "r²SCAN+rVV10": {"core_hours": 1893.26, "card_hours": 1.32}, "rev-vdW-DF2": {"core_hours": 121.23}, "optB88-vdW": {"core_hours": 145.88}, "HSE06-D3(BJ)": {"core_hours": 0.92, "card_hours": 0.08}, "ωB97M-V": {"core_hours": 0.09, "card_hours": 0.05}, "searches, and other runs": {"core_hours": 366.28, "card_hours": 0.14}}}